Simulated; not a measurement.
{"material": "NiSb₂ on β-Ga₂O₃(100)", "family": "contacts to zinc oxide and gallium oxide", "design": {"semiconductor": "beta-Ga2O3", "face": "(100)", "contact": "NiSb2"}, "name": "NiSb₂ on β-Ga₂O₃(100)", "semiconductor": "beta-Ga2O3", "semiconductor_face": "(100)", "contact": "NiSb2", "contact_structure": "relaxed from COD 9012553", "contact_space_group": "Pnnm", "spin": "none, so any magnetic order is left out", "terminating_element": null, "segregated_element": null, "method": "Periodic cells of alternating semiconductor and contact, each with two interfaces and its own orientation of the contact, which takes the strain. The learned potential PET-MAD chose each cell's endings and arrangement. The DFT code then relaxed all but the semiconductor's middle in r²SCAN (PAW, 480 eV). A barrier joins r²SCAN's Fermi level to the bulk's HSE06 band edges through the electrostatic potential in that middle. It and the interface energy are means of the cell's two interfaces. The interface energy is against the bulk semiconductor and the strained contact, whose strain energy is the learned potential's, at the chemical potentials given, which are in the middle of any range that is left free, and against the pure element for any added atoms. That with no reservoir has each cell at the potentials that favour it least, of those that the two crystals allow. A relaxation has settled once its forces are under 0.12 eV/Å and the next step promises under 0.03 eV, or once they are under 0.35 eV/Å and two steps have gained under 0.03 eV.", "check_against_measurements": {"summary": "This method failed its comparison with measurements on such contacts. Against published electron barriers of 28 contacts on ZnO and β-Ga₂O₃, it was 0.57 eV off (root mean square), and 0.28 eV too low on average. The difference between two contacts was 0.75 eV off, which is worse than the 0.25 eV of predicting none, as it makes barriers vary with the metal far more than measured ones do. Compounds and interface energies are unchecked. That comparison came before the search was made to favour stoichiometric faces, and a rerun of most of its cases was still worse than predicting none. The calculated gaps of ZnO and β-Ga₂O₃ are only 2.50 and 4.19 eV, against a measured 3.35 (as quoted in Allen's thesis, University of Canterbury, 2008) and 4.88 (as quoted by Mock et al., Physical Review B 96, 245205, 2017), so hole barriers are probably too low. So these values are this method's, and aren't known to be a real contact's.", "properties": {}}, "notes": ["with one cell, the barrier is that of the arrangement found, and another search could give a different one", "every interface is clean and at 0 K; the search lets the outer 3 to 4 Å of each crystal mix, which for a reactive metal can take up most or all of the contact, as that may be only 11 Å thick", "the search is short and can miss the lowest arrangement, and the barriers have no image lowering or band bending", "the k-mesh is shifted to leave out the zone's centre, so states at a band's very edge aren't sampled; a negative barrier means that the Fermi level lies in the band, and its size is rough", "in choosing the cells, any more or less O than a stoichiometric face has was priced at whichever end of the semiconductor's range of chemical potentials favours it least"], "caution": "Some of these results are doubtful; see the notes after them.", "electron_barrier_eV": 0.73, "hole_barrier_eV": 3.45, "hse06_band_gap_eV": 4.19, "interface_energy_J_per_m2": 1.16, "interface_energy_with_no_reservoir_J_per_m2": 1.26, "values_are": "means over the cells", "cells_without_a_result": 0, "barrier_standard_error_eV": 0.27, "barrier_standard_error_is": "from the 0.27 eV by which such a contact's cells usually scatter", "chemical_potentials_against_the_elements_eV": {"Ga": -2.61, "O": -1.74, "Ni": -0.29, "Sb": -0.15}, "cells": [{"contact_face": "(100)", "contact_strains_percent": [0.0, -3.7], "area_angstrom2": 70.6, "formula": "Ga64Ni15O96Sb36", "electron_barrier_eV": 0.73, "hole_barrier_eV": 3.45, "interface_energy_J_per_m2": 1.16, "k_mesh": [4, 2, 1], "largest_force_eV_per_angstrom": 0.111, "relaxation_settled": true, "thickest_mixed_layer_angstrom": 0.0, "contact_atoms": 51, "contact_atoms_over_3.6_angstrom_from_the_semiconductors": 39, "structure_from_the_learned_potential": {"lattice_angstrom": [[6.077, 0.0, 0.0], [0.0, 11.616, 0.0], [-0.815, 2.213, 41.897]], "species": ["Sb", "Sb", "Sb", "Sb", "Sb", "Sb", "Ni", "Ni", "Ni", "Sb", "Sb", "Sb", "Sb", "Sb", "Sb", "O", "O", "O", "O", "O", "O", "O", "O", "Ga", "Ga", "Ga", "Ga", "Ga", "Ga", "Ga", "Ga", "O", "O", "O", "O", "O", "O", "O", "O", "Ga", "Ga", "Ga", "Ga", "Ga", "Ga", "Ga", "Ga", "O", "O", "O", "O", "O", "O", "O", "O", "O", "O", "O", "O", "O", "O", "O", "O", "Ga", "Ga", "Ga", "Ga", "Ga", "Ga", "Ga", "Ga", "O", "O", "O", "O", "O", "O", "O", "O", "Ga", "Ga", "Ga", "Ga", "Ga", "Ga", "Ga", "Ga", "O", "O", "O", "O", "O", "O", "O", "O", "O", "O", "O", "O", "O", "O", "O", "O", "Ga", "Ga", "Ga", "Ga", "Ga", "Ga", "Ga", "Ga", "O", "O", "O", "O", "O", "O", "O", "O", "Ga", "Ga", "Ga", "Ga", "Ga", "Ga", "Ga", "Ga", "O", "O", "O", "O", "O", "O", "O", "O", "O", "O", "O", "O", "O", "O", "O", "O", "Ga", "Ga", "Ga", "Ga", "Ga", "Ga", "Ga", "Ga", "O", "O", "O", "O", "O", "O", "O", "O", "Ga", "Ga", "Ga", "Ga", "Ga", "Ga", "Ga", "Ga", "O", "O", "O", "O", "O", "O", "O", "O", "Sb", "Sb", "Sb", "Sb", "Sb", "Sb", "Ni", "Ni", "Ni", "Sb", "Sb", "Sb", "Sb", "Sb", "Sb", "Ni", "Ni", "Ni", "Sb", "Sb", "Sb", "Sb", "Sb", "Sb", "Ni", "Ni", "Ni", "Sb", "Sb", "Sb", "Sb", "Sb", "Sb", "Ni", "Ni", "Ni"], "cartesian_positions_angstrom": [[4.939, 8.862, -17.21], [4.948, 1.109, -17.189], [4.945, 4.996, -17.193], [1.929, 3.054, -16.665], [1.93, 10.792, -16.666], [1.922, 6.929, -16.675], [5.662, 3.057, -15.783], [5.656, 10.785, -15.779], [5.649, 6.936, -15.783], [3.614, 3.046, -14.217], [3.582, 6.902, -14.214], [3.593, 10.82, -14.205], [5.859, 5.004, -14.102], [5.873, 1.114, -14.114], [5.808, 8.858, -14.082], [1.53, 7.489, -11.012], [4.555, 7.486, -11.007], [1.518, 1.683, -10.999], [4.559, 1.681, -10.993], [1.528, 10.018, -10.984], [4.553, 10.018, -10.979], [1.516, 4.204, -10.978], [4.558, 4.205, -10.968], [0.008, 8.75, -10.744], [3.032, 2.942, -10.712], [3.036, 8.751, -10.71], [0.002, 2.941, -10.697], [1.521, 0.045, -10.082], [1.519, 5.856, -10.088], [4.557, 5.856, -10.076], [4.557, 0.045, -10.074], [6.08, 0.059, -9.035], [0.003, 5.868, -9.038], [3.036, 5.868, -9.037], [3.037, 0.061, -9.032], [0.002, 8.72, -8.847], [3.04, 8.719, -8.83], [3.036, 2.913, -8.825], [0.001, 2.912, -8.819], [4.564, 8.754, -7.804], [1.516, 8.754, -7.803], [4.555, 2.948, -7.791], [1.521, 2.948, -7.788], [6.077, 11.573, -7.059], [3.038, 5.768, -7.062], [3.038, 11.57, -7.059], [6.077, 5.767, -7.061], [4.56, 10.373, -6.974], [1.519, 10.372, -6.971], [4.557, 4.57, -6.97], [1.52, 4.569, -6.965], [4.56, 7.154, -6.88], [1.518, 7.154, -6.879], [4.557, 1.343, -6.876], [1.52, 1.343, -6.874], [-0.0, 5.966, -5.055], [0.0, 0.158, -5.054], [3.039, 5.967, -5.055], [3.039, 0.157, -5.054], [0.0, 8.578, -4.931], [0.0, 2.77, -4.931], [3.038, 8.578, -4.931], [3.038, 2.77, -4.931], [1.519, 7.369, -4.864], [1.519, 1.561, -4.864], [4.557, 7.369, -4.864], [4.557, 1.561, -4.864], [0.0, 4.38, -4.054], [0.0, 10.188, -4.054], [3.038, 4.38, -4.054], [3.038, 10.188, -4.054], [1.519, 4.423, -3.02], [1.519, 10.231, -3.02], [4.557, 4.423, -3.02], [4.557, 10.231, -3.02], [1.519, 7.234, -2.931], [1.519, 1.426, -2.931], [4.557, 7.234, -2.931], [4.557, 1.426, -2.931], [3.038, 7.276, -1.897], [3.038, 1.469, -1.897], [0.0, 7.276, -1.897], [0.0, 1.469, -1.897], [1.519, 4.288, -1.087], [1.519, 10.096, -1.087], [4.557, 4.288, -1.087], [4.557, 10.096, -1.087], [3.038, 3.079, -1.02], [3.038, 8.886, -1.02], [0.0, 3.079, -1.02], [0.0, 8.886, -1.02], [3.038, 5.69, -0.913], [3.038, 11.498, -0.913], [0.0, 5.69, -0.913], [0.0, 11.498, -0.913], [1.519, 4.504, 0.913], [1.519, 10.312, 0.913], [4.557, 4.504, 0.913], [4.557, 10.312, 0.913], [1.519, 7.116, 1.02], [1.519, 1.308, 1.02], [4.557, 7.116, 1.02], [4.557, 1.308, 1.02], [3.038, 5.907, 1.087], [3.038, 0.099, 1.087], [0.0, 5.907, 1.087], [0.0, 0.099, 1.087], [1.519, 2.918, 1.897], [1.519, 8.726, 1.897], [4.557, 2.918, 1.897], [4.557, 8.726, 1.897], [3.038, 2.961, 2.931], [3.038, 8.769, 2.931], [0.0, 2.961, 2.931], [0.0, 8.769, 2.931], [3.038, 5.772, 3.02], [3.038, 11.58, 3.02], [0.0, 5.772, 3.02], [0.0, 11.58, 3.02], [4.557, 5.814, 4.054], [4.557, 0.006, 4.054], [1.519, 5.814, 4.054], [1.519, 0.006, 4.054], [3.038, 2.826, 4.864], [3.038, 8.634, 4.864], [0.0, 2.826, 4.864], [0.0, 8.634, 4.864], [4.557, 1.616, 4.931], [4.557, 7.424, 4.931], [1.519, 1.616, 4.931], [1.519, 7.424, 4.931], [4.558, 4.229, 5.055], [4.558, 10.036, 5.055], [1.518, 4.23, 5.056], [1.519, 10.036, 5.056], [3.038, 3.043, 6.876], [6.078, 3.043, 6.877], [3.04, 8.848, 6.88], [6.075, 8.848, 6.881], [3.037, 11.433, 6.969], [6.076, 11.432, 6.972], [3.038, 5.629, 6.974], [6.074, 5.629, 6.977], [1.518, 4.432, 7.06], [1.518, 10.234, 7.061], [4.555, 4.429, 7.06], [4.556, 10.236, 7.061], [3.039, 1.439, 7.789], [0.004, 1.439, 7.792], [3.043, 7.248, 7.804], [6.073, 7.248, 7.806], [4.558, 1.472, 8.819], [1.523, 1.472, 8.825], [1.52, 7.28, 8.83], [4.557, 7.28, 8.846], [1.52, 4.324, 9.034], [1.522, 10.131, 9.036], [4.555, 4.325, 9.037], [4.555, 10.131, 9.037], [6.077, 4.342, 10.078], [6.077, 10.147, 10.078], [3.037, 4.342, 10.084], [3.038, 10.147, 10.088], [4.555, 1.445, 10.697], [1.521, 7.252, 10.712], [1.526, 1.445, 10.711], [4.549, 7.252, 10.743], [0.002, 0.181, 10.969], [3.044, 0.181, 10.978], [0.005, 5.984, 10.983], [3.031, 5.985, 10.987], [6.075, 2.703, 10.993], [3.04, 2.703, 11.0], [0.002, 8.515, 11.006], [3.027, 8.513, 11.013], [4.827, 7.206, 14.094], [4.776, 11.067, 14.114], [4.77, 3.34, 14.121], [0.977, 5.243, 14.211], [0.982, 9.162, 14.218], [0.954, 1.394, 14.224], [4.996, 9.131, 15.789], [4.994, 5.279, 15.788], [4.986, 1.395, 15.791], [2.642, 5.273, 16.672], [2.646, 9.136, 16.677], [2.643, 1.396, 16.671], [5.701, 3.34, 17.199], [5.702, 11.068, 17.201], [5.708, 7.204, 17.216], [1.881, 11.075, 18.257], [1.88, 3.335, 18.255], [1.885, 7.203, 18.269], [4.041, 11.074, 19.515], [4.041, 3.333, 19.514], [4.046, 7.2, 19.522], [1.07, 1.398, 19.747], [1.071, 5.265, 19.756], [1.07, 9.14, 19.752], [4.916, 1.398, 20.948], [4.918, 5.264, 20.958], [4.917, 9.139, 20.953], [2.685, 1.396, 22.147], [2.687, 5.262, 22.156], [2.686, 9.136, 22.151], [5.787, 11.078, 22.382], [5.793, 3.329, 22.393], [5.791, 7.204, 22.391], [1.872, 11.076, 23.633], [1.878, 3.328, 23.65], [1.876, 7.203, 23.646]]}, "structure_relaxed_in_r2scan": {"lattice_angstrom": [[6.077, 0.0, 0.0], [0.0, 11.616, 0.0], [-0.716, 2.212, 41.927]], "species": ["Sb", "Sb", "Sb", "Sb", "Sb", "Sb", "Ni", "Ni", "Ni", "Sb", "Sb", "Sb", "Sb", "Sb", "Sb", "O", "O", "O", "O", "O", "O", "O", "O", "Ga", "Ga", "Ga", "Ga", "Ga", "Ga", "Ga", "Ga", "O", "O", "O", "O", "O", "O", "O", "O", "Ga", "Ga", "Ga", "Ga", "Ga", "Ga", "Ga", "Ga", "O", "O", "O", "O", "O", "O", "O", "O", "O", "O", "O", "O", "O", "O", "O", "O", "Ga", "Ga", "Ga", "Ga", "Ga", "Ga", "Ga", "Ga", "O", "O", "O", "O", "O", "O", "O", "O", "Ga", "Ga", "Ga", "Ga", "Ga", "Ga", "Ga", "Ga", "O", "O", "O", "O", "O", "O", "O", "O", "O", "O", "O", "O", "O", "O", "O", "O", "Ga", "Ga", "Ga", "Ga", "Ga", "Ga", "Ga", "Ga", "O", "O", "O", "O", "O", "O", "O", "O", "Ga", "Ga", "Ga", "Ga", "Ga", "Ga", "Ga", "Ga", "O", "O", "O", "O", "O", "O", "O", "O", "O", "O", "O", "O", "O", "O", "O", "O", "Ga", "Ga", "Ga", "Ga", "Ga", "Ga", "Ga", "Ga", "O", "O", "O", "O", "O", "O", "O", "O", "Ga", "Ga", "Ga", "Ga", "Ga", "Ga", "Ga", "Ga", "O", "O", "O", "O", "O", "O", "O", "O", "Sb", "Sb", "Sb", "Sb", "Sb", "Sb", "Ni", "Ni", "Ni", "Sb", "Sb", "Sb", "Sb", "Sb", "Sb", "Ni", "Ni", "Ni", "Sb", "Sb", "Sb", "Sb", "Sb", "Sb", "Ni", "Ni", "Ni", "Sb", "Sb", "Sb", "Sb", "Sb", "Sb", "Ni", "Ni", "Ni"], "cartesian_positions_angstrom": [[4.862, 8.866, -17.249], [4.867, 1.11, -17.234], [4.865, 4.998, -17.239], [1.862, 3.056, -16.657], [1.881, 10.798, -16.649], [1.874, 6.929, -16.658], [5.603, 3.057, -15.83], [5.617, 10.789, -15.826], [5.612, 6.936, -15.834], [3.566, 3.054, -14.275], [3.569, 6.915, -14.264], [3.574, 10.814, -14.255], [5.882, 5.004, -14.178], [5.892, 1.112, -14.182], [5.872, 8.859, -14.163], [1.532, 7.49, -10.974], [4.561, 7.49, -10.967], [1.528, 1.686, -10.964], [4.573, 1.685, -10.957], [1.533, 10.015, -10.951], [4.56, 10.015, -10.944], [1.526, 4.203, -10.944], [4.574, 4.203, -10.937], [0.012, 8.75, -10.735], [3.048, 2.942, -10.718], [3.043, 8.75, -10.703], [0.014, 2.941, -10.686], [1.529, 0.044, -10.071], [1.528, 5.855, -10.073], [4.566, 5.854, -10.065], [4.565, 0.044, -10.063], [6.086, 0.059, -9.012], [0.011, 5.867, -9.012], [3.045, 5.867, -9.013], [3.044, 0.059, -9.01], [0.007, 8.725, -8.83], [3.043, 8.724, -8.812], [3.045, 2.918, -8.817], [0.009, 2.916, -8.8], [4.568, 8.757, -7.801], [1.52, 8.757, -7.799], [4.56, 2.95, -7.79], [1.532, 2.95, -7.787], [6.082, 11.572, -7.055], [3.043, 5.767, -7.055], [3.043, 11.569, -7.054], [6.082, 5.765, -7.055], [4.564, 10.372, -6.955], [1.522, 10.372, -6.952], [4.562, 4.568, -6.95], [1.526, 4.567, -6.947], [4.562, 7.153, -6.867], [1.521, 7.153, -6.866], [4.56, 1.343, -6.864], [1.524, 1.343, -6.863], [0.002, 5.971, -5.038], [0.002, 0.163, -5.039], [3.041, 5.972, -5.039], [3.041, 0.162, -5.038], [0.0, 8.578, -4.931], [0.0, 2.77, -4.931], [3.038, 8.578, -4.931], [3.038, 2.77, -4.931], [1.519, 7.369, -4.864], [1.519, 1.561, -4.864], [4.557, 7.369, -4.864], [4.557, 1.561, -4.864], [0.0, 4.38, -4.054], [0.0, 10.188, -4.054], [3.038, 4.38, -4.054], [3.038, 10.188, -4.054], [1.519, 4.423, -3.02], [1.519, 10.231, -3.02], [4.557, 4.423, -3.02], [4.557, 10.231, -3.02], [1.519, 7.234, -2.931], [1.519, 1.426, -2.931], [4.557, 7.234, -2.931], [4.557, 1.426, -2.931], [3.038, 7.276, -1.897], [3.038, 1.469, -1.897], [0.0, 7.276, -1.897], [0.0, 1.469, -1.897], [1.519, 4.288, -1.087], [1.519, 10.096, -1.087], [4.557, 4.288, -1.087], [4.557, 10.096, -1.087], [3.038, 3.079, -1.02], [3.038, 8.886, -1.02], [0.0, 3.079, -1.02], [0.0, 8.886, -1.02], [3.038, 5.69, -0.913], [3.038, 11.498, -0.913], [0.0, 5.69, -0.913], [0.0, 11.498, -0.913], [1.519, 4.504, 0.913], [1.519, 10.312, 0.913], [4.557, 4.504, 0.913], [4.557, 10.312, 0.913], [1.519, 7.116, 1.02], [1.519, 1.308, 1.02], [4.557, 7.116, 1.02], [4.557, 1.308, 1.02], [3.038, 5.907, 1.087], [3.038, 0.099, 1.087], [0.0, 5.907, 1.087], [0.0, 0.099, 1.087], [1.519, 2.918, 1.897], [1.519, 8.726, 1.897], [4.557, 2.918, 1.897], [4.557, 8.726, 1.897], [3.038, 2.961, 2.931], [3.038, 8.769, 2.931], [0.0, 2.961, 2.931], [0.0, 8.769, 2.931], [3.038, 5.772, 3.02], [3.038, 11.58, 3.02], [0.0, 5.772, 3.02], [0.0, 11.58, 3.02], [4.557, 5.814, 4.054], [4.557, 0.006, 4.054], [1.519, 5.814, 4.054], [1.519, 0.006, 4.054], [3.038, 2.826, 4.864], [3.038, 8.634, 4.864], [0.0, 2.826, 4.864], [0.0, 8.634, 4.864], [4.557, 1.616, 4.931], [4.557, 7.424, 4.931], [1.519, 1.616, 4.931], [1.519, 7.424, 4.931], [4.554, 4.224, 5.039], [4.555, 10.031, 5.038], [1.516, 4.224, 5.039], [1.515, 10.03, 5.038], [3.031, 3.044, 6.862], [6.073, 3.044, 6.864], [3.035, 8.849, 6.865], [6.07, 8.849, 6.867], [3.029, 11.435, 6.946], [6.07, 11.434, 6.95], [3.033, 5.631, 6.951], [6.068, 5.63, 6.955], [1.513, 4.434, 7.054], [1.513, 10.235, 7.055], [4.55, 4.43, 7.055], [4.55, 10.238, 7.055], [3.023, 1.436, 7.786], [-0.005, 1.436, 7.789], [3.035, 7.245, 7.798], [6.063, 7.246, 7.801], [4.546, 1.47, 8.799], [1.51, 1.469, 8.817], [1.512, 7.279, 8.812], [4.548, 7.278, 8.83], [1.511, 4.328, 9.01], [1.51, 10.136, 9.012], [4.544, 4.328, 9.012], [4.544, 10.136, 9.012], [6.066, 4.343, 10.062], [6.065, 10.149, 10.063], [3.026, 4.343, 10.072], [3.026, 10.148, 10.074], [4.54, 1.446, 10.684], [1.51, 7.254, 10.702], [1.506, 1.446, 10.718], [4.542, 7.253, 10.736], [-0.02, 0.184, 10.935], [3.027, 0.185, 10.943], [-0.006, 5.989, 10.942], [3.021, 5.989, 10.951], [6.057, 2.702, 10.956], [3.027, 2.701, 10.964], [-0.007, 8.513, 10.965], [3.021, 8.513, 10.973], [4.741, 7.207, 14.149], [4.725, 11.063, 14.162], [4.72, 3.342, 14.165], [0.961, 5.253, 14.244], [0.965, 9.155, 14.25], [0.967, 1.396, 14.262], [4.996, 9.131, 15.818], [4.992, 5.278, 15.813], [5.004, 1.395, 15.813], [2.652, 5.269, 16.637], [2.657, 9.139, 16.645], [2.669, 1.395, 16.643], [5.739, 3.34, 17.219], [5.74, 11.069, 17.223], [5.744, 7.202, 17.235], [1.926, 11.076, 18.244], [1.924, 3.333, 18.24], [1.927, 7.203, 18.251], [4.062, 11.077, 19.514], [4.061, 3.332, 19.511], [4.064, 7.201, 19.518], [1.108, 1.399, 19.742], [1.11, 5.265, 19.746], [1.107, 9.14, 19.744], [4.942, 1.398, 20.952], [4.944, 5.265, 20.958], [4.942, 9.14, 20.955], [2.698, 1.398, 22.165], [2.701, 5.264, 22.168], [2.701, 9.14, 22.167], [5.822, 11.078, 22.393], [5.825, 3.33, 22.4], [5.824, 7.202, 22.396], [1.884, 11.076, 23.661], [1.887, 3.33, 23.671], [1.885, 7.203, 23.666]]}}], "notes_on_the_results": {"notes": ["the search could add or remove atoms at the chemical potentials given, as if from a reservoir, and the interface energy includes what that gained; had the two crystals been their only source, with pure elements left over, the same cells would give 1.26 J/m², or less if those elements reacted in turn", "the valence edge is the highest level on the k-mesh, without spin–orbit coupling, so the gap and the hole barrier may be a little over this method's converged values"]}, "run_times": ["structure search with the learned potential PET-MAD (211 atoms): 1,197 s on 16 vCPUs (AMD EPYC).", "r²SCAN relaxation (211 atoms): 311 s on 16 vCPUs (AMD EPYC).", "r²SCAN single point (211 atoms): 591 s on 16 vCPUs (AMD EPYC)."]}